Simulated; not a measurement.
{"formula": "Mg3TeO6", "space_group": "R-3", "property": "point defect", "of": {"defect": "N on O's site", "site": ["O", "18f", 0.025, 0.1857, 0.8844]}, "method": {"name": "r²SCAN supercell at one k-point, searched from several starting structures in PBEsol, corrected for its size, and set against HSE06's band edges", "program": "VASP 6.6.1, with our DFT code for the band edges and the permittivity, and pydefect 0.10.1 for the correction", "known_error": "Twenty-four acceptors' levels were 0.26 eV from measured ones on average, and mostly too deep; formation energies were 0.5 eV off for Schottky and Frenkel pairs, nearly all in halides, and a like calculation of neutral oxygen vacancies was 0.8 eV off."}, "notes": ["Charges from +1 to −1 were calculated, in a supercell of 80 atoms whose images lie 10.3 Å apart. There, at one mean-value k-point, away from Γ, VASP relaxed twelve defect structures with PBEsol, and then, with r²SCAN, the best at each charge that the defect held. A relaxation stops, often at its first step in the second functional, once it is predicted to gain under 4 meV more in the first or 8 meV in the second, and that gain is counted. One that runs out of steps may have up to 50 meV left. The size correction (after Kumagai and Oba) uses a static permittivity of 7.6 to 9.2 by axis. Of two sites it is on the one that is lowest at a charge of −1, by 0.04 eV in PBEsol. Its other charges were started only there, and on another site its levels may differ.", "N₂ and O₂ are taken as no richer than at 1000 K and 1 bar, and all else is at 0 K.", "Each charge's spin was chosen at a k-point that splits degenerate levels, and in PBEsol unless another came close there, so a higher one may be the true one. Only the nearest neighbours are listed, so longer bonds may be left out. HSE06 often makes so wide a gap too narrow, by a few tenths of an eV or, in the widest, by over 2 eV, so levels may lie further from one edge or both than is given, and one just inside the true gap may be missed. The edges' error also passes into the formation energies of charged states, and of those with a shallow or localised carrier.", "The remaining notes are on the crystal's structure and ground state.", "The gap in r²SCAN is typically 20 to 30% too narrow, by our tests."], "caution": "The crystal's structure or ground state is in some doubt; see the notes after the results.", "values": {"host_band_gap_eV": 5.1, "stable_charges": [1, 0, -1], "transition_levels": [{"charges": "+1/0", "above_valence_band_eV": 1.42, "below_conduction_band_eV": 3.68}, {"charges": "0/-1", "above_valence_band_eV": 2.75, "below_conduction_band_eV": 2.35}], "formation_energy_with_fermi_level_at_valence_band_top_eV": {"+1": 2.99, "0": 4.41, "-1": 7.16}, "formation_energy_with_fermi_level_in_mid_gap_eV": 4.41, "growth_for_these_energies": {"favours_the_defect": "most", "chemical_potentials_from_elements_at_0_K_eV": {"N": -1.03, "O": -1.84}, "in_equilibrium_with": ["N₂ gas at 1000 K and 1 bar", "elemental Te", "solid MgO from the Materials Project"]}, "unpaired_electrons": {"+1": 2, "0": 1, "-1": 0}, "capture_of_a_carrier": {"charge_before": -1, "captures": "hole", "zero_phonon_line_eV": 2.75, "relaxation_energy_eV": 1.15, "mean_phonon_energy_meV": 61, "huang_rhys_factor": 18.8, "classical_barrier_to_nonradiative_capture_eV": 0.55, "emission_peak_if_radiative_eV": 1.6, "emission_width_at_300_K_eV": 0.69}}, "structure": {"cell": {"a": 8.6, "c": 10.323}, "sites": [["Mg", "18f", 0.0404, 0.2654, 0.2111], ["Te", "3a", 0, 0, 0], ["Te", "3b", 0, 0, 0.5], ["O", "18f", 0.025, 0.1857, 0.8844], ["O", "18f", 0.0291, 0.2017, 0.4006]], "relaxed_in": "r²SCAN", "starting_structure": "a calculated one from the Materials Project"}, "ground_state": {"method": "r²SCAN", "program": "our DFT code", "energy_above_hull_meV_per_atom": 0, "magnetic_order": "none"}, "notes_on_the_results": {"notes": ["Aligned by the mean electrostatic potential, HSE06's valence-band top lies 0.86 eV below r²SCAN's, and its conduction-band bottom 0.29 eV above r²SCAN's, whose gap is 3.95 eV with the supercell's settings. These values leave out spin–orbit coupling, which hardly changes the ground state's gap. Unless it is said below, a deep level stays put while those edges move, so its depth changes by that edge's shift.", "At a charge of −1, it has 1 Te at 1.88 Å and 3 Mg at 2.01 to 2.10 Å, where O had 1 Te at 1.92 Å and 3 Mg at 2.04 to 2.16 Å. At a charge of 0, with one unpaired electron and 78% of the atoms' spin on one N, it has 1 Te at 1.96 Å and 3 Mg at 2.11 to 2.20 Å, where O had 1 Te at 1.92 Å and 3 Mg at 2.04 to 2.16 Å. At a charge of +1, with two unpaired electrons and 73% of the atoms' spin on one N, it has 1 Te at 2.04 Å and 3 Mg at 2.11 to 2.49 Å, where O had 1 Te at 1.92 Å and 3 Mg at 2.04 to 2.16 Å.", "At a charge of −1 the defect can capture a hole from the valence-band top, which frees 2.75 eV. The atoms then move, by 2.0 amu^½ Å in mass-weighted distance, and give 1.15 eV to phonons, so the emission peaks at 1.60 eV. Of that relaxation, 0.42 eV is the correction for the cell's size, mostly for the ions' polarisation beyond it. The motion and its forces are only those within the cell. By the forces that set off that motion, the phonons' mean energy is 61 meV, and so the Huang–Rhys factor is 19. That makes the band 0.63 eV wide at half its height in the cold, and 0.69 eV at 300 K. The two states' parabolas cross 0.55 eV up, which is the classical barrier to capture without light. Any error in HSE06's gap passes into these energies. Stiff modes rule the phonons' mean energy, so the Huang–Rhys factor is a lower bound. The hole is taken from its band's edge, though by this method it first traps itself in this crystal, by 0.80 eV, which would lower the zero-phonon line by as much. In our tests in GaN, this method's emission peaks were 0.15 to 0.9 eV too low.", "The remaining notes are on the crystal's structure and ground state.", "Learned potentials relaxed some other structures of this formula and put them higher, and DFT didn't calculate them, so one may still be lower."]}, "run_times": {"this_property": ["Our DFT code, r²SCAN single point (20 atoms, 54 k-points): 5 s on 4 vCPUs (AMD EPYC 9R45).", "Our DFT code, HSE06 single point with band energies (20 atoms, 3×3×3 k-mesh, bands at 2 k-points): 34 s on 16 vCPUs (AMD EPYC).", "Our DFT code, r²SCAN single point with band energies (20 atoms, 108 k-points, bands at 4 k-points): 10 s on 4 vCPUs (AMD EPYC).", "Our DFT code, r²SCAN DFPT Γ-point phonons, permittivity and Born charges with their ground state (20 atoms, 54 k-points, further k-points of its own for the field's response): 30 s on 16 vCPUs (AMD EPYC).", "pydefect, finite-size charge corrections, 12 runs: 2 to 3 s each on 4 vCPUs (AMD EPYC), summing to 28 s.", "Its runs, timed or not, include those on the perfect crystal, and any on an element, but not those behind its hull of competing phases."]}}